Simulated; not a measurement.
{"formula": "CoPdZn6", "space_group": "P4/mmm", "property": "magnetic moments under pressure", "method": {"name": "r²SCAN, from cells of slightly less and more volume with the shape and atoms relaxed, at 0 K", "program": "dft", "known_error": "In our tests of r²SCAN on three strongly magnetic metals, the net moment's fall with pressure was within 12% of the measured one in two of them, but three times too small in YFe₂, and in 29 crystals whose d ln m/d ln V was 1 or more, another meta-GGA found no magnetic order in half, and typically differed by a factor of two in the rest."}, "notes": ["The remaining notes are on the crystal's structure and ground state.", "r²SCAN puts the magnetic metals Cr, Fe and Co too low in energy beside many of their compounds, so one that has been made can seem unstable, most of all where that element is among its competing phases.", "r²SCAN can give a metal moments that are too large, or that the real one lacks, and can choose the wrong order."], "structure": {"cell": {"a": 3.858, "c": 7.175}, "sites": [["Co", "1a", 0, 0, 0], ["Pd", "1b", 0, 0, 0.5], ["Zn", "1c", 0.5, 0.5, 0], ["Zn", "1d", 0.5, 0.5, 0.5], ["Zn", "4i", 0, 0.5, 0.2392]], "relaxed_in": "r²SCAN", "starting_structure": "a calculated one from the Alexandria database"}, "values": {"log_moment_slope_with_log_volume": 1.3, "hydrostatic_bulk_modulus_GPa": 123}, "ground_state": {"method": "r²SCAN", "program": "dft", "energy_above_hull_meV_per_atom": 46, "magnetic_order": "antiferromagnetic"}, "notes_on_the_results": {"notes": ["With 2% less and more volume (steps of 0.02 in ln V), and the shape and atoms relaxed, in the same magnetic order, the pressure changes by +2.56 and −2.38 GPa, which is a bulk modulus of 123 GPa. Each 1% of volume changes a by 0.47% and c by 0.06%.", "The integral of the spin density's size, which is 0.23 μB per atom, changes by −2.77% when squeezed and by +2.44% when stretched, so d ln m/d ln V is 1.30."]}, "run_times": {"this_property": ["r²SCAN relaxation in a fixed cell, 7 runs (16 atoms, 400 k-points, spin-polarised): from 21 s (1 step) to 33 s (3 steps) on 16 vCPUs, summing to 3.0 min."]}}